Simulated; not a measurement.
{"formula": "KEuSiS4", "space_group": "P2_1", "property": "refractive index and optical absorption", "method": {"name": "r²SCAN by independent particles, moved to HSE06's gap, without excitons, local fields, phonons or spin–orbit coupling", "program": "dft"}, "notes": ["Coordinates of k are in the reciprocal axes of the conventional cell.", "The remaining notes are on the crystal's structure and ground state.", "r²SCAN puts Eu's filled 4f levels too high, which narrows the gap of a compound of divalent Eu or closes it, and its volume can be 5% too small. It also binds trivalent Eu too weakly, by about 0.6 eV for each Eu atom beyond its usual error, in our test against measurement.", "Beside the open 4f shell of trivalent Ce, Eu or Yb, the gap in r²SCAN usually opens at the 4f levels, and was 4 to 8 times too narrow in our tests on five oxides.", "r²SCAN can choose the wrong magnetic order, or give one to a crystal that really has none."], "caution": "Some of these results are doubtful; see the notes after them.", "values": {"refractive_index_at_589_nm": null, "onset_of_direct_absorption_at_1_per_μm_eV": null}, "structure": {"cell": {"a": 6.569, "b": 6.721, "c": 8.583, "beta": 107.27}, "sites": [["K", "2a", 0.2308, 0, 0.4341], ["Eu", "2a", 0.2665, 0.0304, 0.9449], ["Si", "2a", 0.2822, 0.482, 0.1807], ["S", "2a", 0.0856, 0.4328, 0.9378], ["S", "2a", 0.0894, 0.4787, 0.3373], ["S", "2a", 0.4833, 0.7539, 0.772], ["S", "2a", 0.4654, 0.7469, 0.2064]], "relaxed_in": "r²SCAN", "starting_structure": "a measured one from the Crystallography Open Database"}, "ground_state": {"method": "r²SCAN", "program": "dft", "energy_above_hull_meV_per_atom": 0, "magnetic_order": "ferromagnetic", "kind_of_order_is_decided_in_this_method": false}, "notes_on_the_results": {"notes": ["The unshifted direct gap is under 0.15 eV. The dipoles grow as one over that gap, and a shift doesn't shrink them, so the absorption near the edge can be far too high. So none of the figures in these notes is given as a value.", "Optical spectrum by independent particles, in the DFT code with r²SCAN, without excitons, local fields, phonons or spin–orbit coupling. Every transition is moved up by 0.96 eV, which makes the least direct gap 1.03 eV, as in HSE06. The band gap in HSE06 is 1.01 eV, and without phonons nothing is absorbed between the two.", "The transition across r²SCAN's least direct gap, at the zone-boundary point k = (0, 0, 0.5), is forbidden or nearly so: its Kane energy 2|p|²/m is under 0.01 eV. No transition at that point up to 3.0 eV higher has a mean Kane energy of 1 eV.", "Averaged over polarisations, absorption reaches 1 per μm (10⁴ cm⁻¹) at 1.04 eV, which is 0.03 eV above the band gap of 1.01 eV, and 10 per μm at 1.34 eV. At 589 nm (2.10 eV) it is 13 per μm.", "Some polarisation reaches 1 per μm at 1.03 eV, and at 1.23 eV all of them do, a spread of 0.20 eV. The first polarisation lies along b and the last at 5° from c, 90° apart. In between, the strongest absorption falls back to 1.8 per μm, at 1.21 eV.", "Up to 8 eV, the mean ε₂ has a peak of 6.3 at 1.5 eV.", "With the ions held, the mean permittivity is 6.00 in the static limit, for a long-wave index of 2.45 and a birefringence of 0.391. At 589 nm the mean refractive index is 1.81 (1.42 at 8° from a, 1.91 along b and 2.10 nearly perpendicular to the ab plane), with a birefringence of 0.680. That photon's energy lies above the direct gap, so the index there is the real part of a complex one, and can change fast with the wavelength. The mean index doesn't rise from 656 nm to 486, where it is 1.94 and 1.78, so it has no Abbe number.", "Sunlight (AM1.5G) offers 47.6 mA/cm² above the band gap of 1.01 eV, of which a film 500 nm thick on a mirror, with no reflection at its front, absorbs 44.3. With only the radiative loss of a perfect absorber with that gap, the film's efficiency would be 29.4%.", "The shift exceeds the gap that it corrects, so the strength of the absorption near the edge is uncertain. In a magnet one shift for all transitions is crude, and those within an ion's own shell, which colour many such crystals, are missing. r²SCAN misplaces the f levels of Eu, so the transitions from or to them are unreliable.", "The remaining notes are on the crystal's structure and ground state.", "Its Eu has a moment of about 6 μB, which marks it as trivalent, or nearly so. The real trivalent ion has no moment in its ground state, since its orbital moment, which is left out here, cancels its spin. r²SCAN also puts its one empty majority-spin 4f level at or just above the Fermi level, which closes any real gap or makes it far too narrow.", "The magnetic order is undecided, since the lowest states are too close to rank with confidence."], "on_the_method": {"known_error": "Our tests don't cover a spectrum that fails its checks."}}, "run_times": {"this_property": ["HSE06 single point with band energies (14 atoms, 24 k-points, bands at 6 k-points, spin-polarised): 60 s on 16 vCPUs (AMD EPYC).", "r²SCAN single point with independent-particle optics, 2 runs (14 atoms, 240 k-points, spin-polarised): 2.2 min (1 k-point for the optics, 42 empty bands) and 33 min (90 empty bands) on 16 vCPUs.", "Together these used 9.6 vCPU-hours."]}}